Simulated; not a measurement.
{"formula": "Si3N4", "space_group": "Fd-3m", "property": "an insulator's quasiparticle gap, as photoemission measures it", "method": {"name": "G₀W₀, starting from the crystal as relaxed in r²SCAN", "program": "dft", "settings": {"start": "r²SCAN"}, "as_run": ["G₀W₀ from r²SCAN, by the DFT code, on the structure that r²SCAN relaxed in the DFT code, with the screening's full dependence on frequency and without spin–orbit coupling or phonons."], "by_quantity": ["band gap, least direct gap: G₀W₀ from r²SCAN"], "in_general": "One step of many-body perturbation theory corrects a starting functional's band edges for screened exchange and correlation. Excitons, phonons and spin–orbit coupling, which usually lower absorption edges, are left out. Started from r²SCAN it averaged 0.1 eV above 24 simple solids' measured gaps, and started from HSE06 0.3, scattering by 0.2. From r²SCAN, shallow filled d levels left gaps too narrow, by 1.4 eV in CuCl and 0.5 in ZnO, probably partly because our basis is incomplete. The DFT code calculates the quasiparticle levels. Our own scripts extrapolate them in plane waves and k-points, interpolate the corrections onto the crystal's denser bands, and for heavy atoms may estimate spin–orbit coupling from its effect in r²SCAN.", "caveats": ["Those differ slightly, which adds to the error of any difference between the runs, and can by itself fail a check."]}, "notes": ["G₀W₀ from r²SCAN, by the DFT code, on the structure that r²SCAN relaxed in the DFT code, with the screening's full dependence on frequency and without spin–orbit coupling or phonons."], "caution": "Some of these results are doubtful; see the notes after them.", "structure": {"origin_choice": 2, "cell": {"a": 7.73}, "sites": [["Si", "8a", 0.125, 0.125, 0.125], ["Si", "16d", 0.5, 0.5, 0.5], ["N", "32e", 0.2574, 0.2574, 0.2574]], "relaxed_in": "r²SCAN", "starting_structure": "a calculated one from the Open Quantum Materials Database"}, "values": {"band_gap_by_G₀W₀_from_r²SCAN_in_eV": 5.45, "least_direct_gap_by_G₀W₀_from_r²SCAN_in_eV": 5.51, "excess_of_the_least_direct_gap_over_the_band_gap_by_G₀W₀_from_r²SCAN_in_eV": 0.05}, "notes_on_the_results": {"notes": ["Band gap by G₀W₀: 5.45 eV, indirect, from a point near k = (0.33, 0.33, 0) to Γ. The least direct gap is 5.51 eV, at Γ. Other k-points, in another valley or along a flat band, lie so near an edge in energy that whether the gap is direct is too close to tell. Taken at face value, the valence band is 0.05 eV lower at Γ than at a point near k = (0.33, 0.33, 0). Here k is in the reciprocal axes of the conventional cell.", "In r²SCAN, G₀W₀'s two edge states lie 4.03 eV apart. With bare exact exchange in place of r²SCAN's exchange and correlation they would lie 12.2 eV apart, so screening takes back 6.7 eV. The quasiparticles' weights Z are 0.82 at the top and 0.85 at the bottom.", "Convergence: 64 k-points, with the screening and the empty bands cut off at 100 eV, give an unconverged 4.88 eV. Extrapolating the mesh, from 27 and 64 points, changes that by +0.01 eV. Extrapolating the basis, by runs with harder PAW files and cutoffs of up to 400 eV on a coarser mesh, and by a remainder that is fitted to higher cutoffs in small cells, changes it by +0.56 eV. An edge lies between the mesh's points, where the correction is interpolated. The numerical error is about ±0.07 eV, mostly from the basis."], "on_the_method": {"caveats": ["An edge lies between the mesh's points, where the correction is interpolated. The numerical error is about ±0.07 eV, mostly from the basis."], "uncertainty_of_the_calculation": {"band gap": "0.07 eV"}}}, "run_times": {"this_calculation": ["G₀W₀@r²SCAN quasiparticle energies with their ground state, 3 runs (14 atoms, 294 bands, 100 eV screening cutoff): from 7 s (4 k-points) to 16 s (4×4×4 k-mesh) on 4 vCPUs (AMD EPYC), summing to 34 s.", "G₀W₀@r²SCAN quasiparticle energies with their ground state, 3 runs (14 atoms, 4 k-points): from 18 s (588 bands, 165 eV screening cutoff) to 13 min (2,130 bands, 400 eV screening cutoff) on 4 vCPUs (AMD EPYC), summing to 15 min.", "r²SCAN single point with band energies (14 atoms, 5×5×5 k-mesh, bands at 6 k-points): 3 s on 4 vCPUs (AMD EPYC).", "Together these used 62 vCPU-minutes."]}}